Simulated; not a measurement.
{"formula": "Sc3Mg3Rh2", "space_group": "P-62m", "property": "plasma frequency and Fermi velocity", "method": {"name": "r²SCAN", "program": "The DFT code and BoltzTraP2 26.3.1", "known_error": "In our tests on 28 metals, its plasma frequencies missed the measured ones by 13% in the median and were mostly too high, most of all in the magnets Fe and FeSn, at 1.7 and 2.6 times the measured."}, "notes": ["BoltzTraP2 interpolated the bands from 4674 irreducible k-points. The sums over the Fermi surface are at 300 K, without spin–orbit coupling. The plasma frequency is Drude's, unscreened. All electrons are taken to have one mean free path λ, which isn't calculated. Correlations that make electrons heavier are left out."], "values": {"plasma_frequency_eV": 3.39, "rms_fermi_velocity_1e5_m_per_s": 3.47, "resistivity_times_mean_free_path_1e-16_ohm_m2": 16.9, "lowest_plasma_frequency_eV": 3.15, "highest_plasma_frequency_eV": 3.5, "resistivity_times_mean_free_path_along_best_axis_1e-16_ohm_m2": 14.7, "resistivity_times_mean_free_path_along_worst_axis_1e-16_ohm_m2": 24.0}, "structure": {"cell": {"a": 7.532, "c": 3.219}, "sites": [["Sc", "3f", 0.4271, 0, 0], ["Mg", "3g", 0.7687, 0, 0.5], ["Rh", "2d", "1/3", "2/3", 0.5]], "relaxed_in": "r²SCAN", "starting_structure": "a calculated one from the Alexandria database"}, "ground_state": {"method": "r²SCAN", "program": "dft", "energy_above_hull_meV_per_atom": 61, "magnetic_order": "none"}, "notes_on_the_results": {"notes": ["The plasma frequency is 3.50 eV in the ab plane and 3.15 along c, with a root mean square of 3.39. On their own k-mesh, these sums have 0.72 states per eV and atom at the Fermi level.", "The resistivity times λ is 14.7 × 10⁻¹⁶ Ω m² in the ab plane and 24.0 along c, with a harmonic mean of 16.9."]}, "run_times": {"this_property": ["r²SCAN single point with band energies, 2 runs (8 atoms, 324 k-points): 22 s (bands at 56 k-points) and 31 s (bands at 132 k-points) on 4 vCPUs (AMD EPYC).", "r²SCAN single point with band energies, 11 runs (8 atoms, 324 k-points): from 12 s (bands at 320 k-points) to 44 s (bands at 1,769 k-points) on 16 vCPUs (AMD EPYC), summing to 4.0 min.", "BoltzTraP2, band interpolation and Boltzmann transport, 5 runs (8 atoms): from 4 s (5 bands, 56 irreducible k-points) to 28 s (6 bands, 1,769 irreducible k-points) on 4 vCPUs (Intel Xeon), summing to 51 s.", "BoltzTraP2, band interpolation and Boltzmann transport (8 atoms, 6 bands, 4,674 irreducible k-points): 3.0 min on 32 vCPUs (AMD EPYC).", "Together these used 2.8 vCPU-hours."]}}